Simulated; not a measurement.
{"formula": "SnS", "space_group": "Fm-3m", "property": "Bader charges", "method": {"name": "r²SCAN, with Bader's analysis of the density", "program": "our DFT code", "known_error": "In our tests on over 100 crystals, our DFT code's and VASP's mean charges of an element differed by 0.01 e in the median, and by about 0.3 e at most, in perchlorates, where our DFT code's match a calculation with all the electrons."}, "notes": ["A Bader charge is not an oxidation state: in a salt it's usually smaller, and in an alloy it also counts how the atoms share the space.", "Our own script averages the atoms' charges, and gives any maximum of the density on a bond between two like atoms of a non-metal or metalloid to those atoms.", "Electrons between the atoms, as in an electride, count as an atom's unless the density has a maximum there.", "The values leave out spin–orbit coupling.", "The remaining notes are on the crystal's structure and ground state.", "The ground state's two gaps alone don't show whether spin–orbit coupling has inverted the bands."], "caution": "The crystal's structure or ground state is in some doubt; see the notes after the results.", "structure": {"cell": {"a": 5.811}, "sites": [["Sn", "4a", 0, 0, 0], ["S", "4b", 0.5, 0.5, 0.5]], "relaxed_in": "r²SCAN", "starting_structure": "a calculated one from the Materials Project"}, "values": {"mean_charges_e": {"Sn": 1.06, "S": -1.06}, "mean_basin_volumes_Å3": {"Sn": 22.3, "S": 26.7}}, "ground_state": {"method": "r²SCAN", "program": "our DFT code", "energy_above_hull_meV_per_atom": 96, "magnetic_order": "none"}, "notes_on_the_results": {"notes": ["The remaining notes are on the crystal's structure and ground state.", "The crystal lies 96 meV per atom above another structure of this formula, a measured one (COD 8104281) in space group Pnma.", "The ground state's bands, in r²SCAN, touch or overlap only slightly, and that functional can close a real gap."]}, "run_times": {"this_property": ["Our DFT code, r²SCAN single point with Bader charges (2 atoms, 9×9×9 k-mesh): 1 s on 4 vCPUs (AMD EPYC)."]}}